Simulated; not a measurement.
{"formula": "Ba3GeCl2", "space_group": "Immm", "property": "band gap", "method": {"name": "HSE06, without phonons or spin–orbit coupling", "program": "dft", "known_error": "In our tests HSE06 closed several narrow gaps, of up to 0.3 eV, and an optical one of 0.75 eV. A zero can also be false where the real crystal has a lower symmetry."}, "notes": ["The calculation keeps the crystal's symmetry, so it could miss a gap that needs orbitals or charges to order, or atoms to pair."], "structure": {"cell": {"a": 4.78, "b": 6.523, "c": 13.652}, "sites": [["Ba", "2a", 0, 0, 0], ["Ba", "4i", 0, 0, 0.3402], ["Ge", "2d", 0.5, 0, 0.5], ["Cl", "4j", 0.5, 0, 0.1656]], "relaxed_in": "r²SCAN+rVV10", "starting_structure": "a calculated one, made by putting other elements into a structure from the Materials Project or the Crystallography Open Database and relaxing it with the learned potential PET-OMat"}, "values": {"band_gap_eV": 0.0}, "ground_state": {"method": "r²SCAN+rVV10", "program": "dft", "energy_above_hull_meV_per_atom": 21, "band_gap_eV": 0.0, "magnetic_order": "none"}, "notes_on_the_results": {"notes": ["The bands touch, cross or nearly do, so any gap is under 0.05 eV.", "The band edges aren't followed once the gap has closed, so how far the bands overlap or have crossed is unknown."]}, "run_times": {"this_property": ["HSE06 single point with band energies (6 atoms, 72 k-points, bands at 3 k-points): 13 s on 16 vCPUs (AMD EPYC)."]}}